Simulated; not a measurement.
{"formula": "C12H6Li2O4", "space_group": "P2_1/c", "property": "point defect", "of": {"defect": "N on O's site", "site": ["O", "4e", 0.0776, 0.0351, 0.6913]}, "method": {"name": "r²SCAN+rVV10 supercell at one k-point, searched from several starting structures in PBEsol, corrected for its size, and set against HSE06's band edges", "program": "VASP 6.6.1, with our DFT code for the band edges and the permittivity, and pydefect 0.10.1 for the correction", "known_error": "Twenty-four acceptors' levels were 0.26 eV from measured ones on average, and mostly too deep; formation energies were 0.5 eV off for Schottky and Frenkel pairs, nearly all in halides, and a like calculation of neutral oxygen vacancies was 0.8 eV off."}, "notes": ["The remaining notes are on the crystal's structure and ground state.", "The gap in r²SCAN+rVV10 is typically 20 to 30% too narrow, by our tests."], "caution": "Some of these results are doubtful; see the notes after them.", "structure": {"cell": {"a": 10.192, "b": 5.347, "c": 8.355, "beta": 100.76}, "sites": [["Li", "4e", 0.014, 0.1144, 0.147], ["H", "4e", 0.2732, 0.1774, 0.208], ["H", "4e", 0.2979, 0.6449, 0.4416], ["H", "4e", 0.497, 0.0545, 0.1673], ["C", "4e", 0.1401, 0.611, 0.1127], ["C", "4e", 0.2713, 0.5258, 0.0759], ["C", "4e", 0.3281, 0.2032, 0.6391], ["C", "4e", 0.3415, 0.6792, 0.9892], ["C", "4e", 0.4533, 0.2288, 0.1177], ["C", "4e", 0.4711, 0.6146, 0.9668], ["O", "4e", 0.0776, 0.0351, 0.6913], ["O", "4e", 0.1005, 0.6716, 0.5683]], "relaxed_in": "r²SCAN+rVV10", "starting_structure": "a measured one from the Crystallography Open Database"}, "values": {"host_band_gap_eV": 3.26, "stable_charges": [0, -1], "transition_levels": [{"charges": "0/-1", "above_valence_band_eV": 2.68, "below_conduction_band_eV": 0.58}], "formation_energy_with_fermi_level_at_valence_band_top_eV": {"+1": 3.6, "0": 2.72, "-1": 5.4}, "formation_energy_with_fermi_level_in_mid_gap_eV": 2.72, "growth_for_these_energies": {"chemical_potentials_from_elements_at_0_K_eV": {"N": -1.03, "O": -2.56}, "in_equilibrium_with": ["the phases into which the crystal would decompose, in its place", "elemental C", "N₂ gas at 1000 K and 1 bar", "solid CH₄ from the Materials Project", "solid H₂O from the Materials Project"]}, "unpaired_electrons": {"0": 1, "-1": 0}, "capture_of_a_carrier": {"charge_before": -1, "captures": "hole", "zero_phonon_line_eV": 2.68, "relaxation_energy_eV": 0.61, "mean_phonon_energy_meV": 103, "huang_rhys_factor": 5.9, "classical_barrier_to_nonradiative_capture_eV": 1.77, "emission_peak_if_radiative_eV": 2.07, "emission_width_at_300_K_eV": 0.6}}, "ground_state": {"method": "r²SCAN+rVV10", "program": "our DFT code", "energy_above_hull_meV_per_atom": 140, "magnetic_order": "none"}, "notes_on_the_results": {"notes": ["Charges from +1 to −1 were calculated, in a supercell of 96 atoms whose images lie 9.9 Å apart. There, at one mean-value k-point, away from Γ, VASP relaxed ten defect structures with PBEsol, and then, with r²SCAN+rVV10, the best at each charge that the defect held. A relaxation stops, often at its first step in the second functional, once it is predicted to gain under 4 meV more in the first or 8 meV in the second, and that gain is counted. One that runs out of steps may have up to 50 meV left. The size correction (after Kumagai and Oba) uses a static permittivity of 3.3 to 5.7 by axis. Of two sites it is on the one that is lowest at a charge of −1, by 0.06 eV in PBEsol. Its other charges were started only there, and on another site its levels may differ.", "Aligned by the mean electrostatic potential, HSE06's valence-band top lies 0.28 eV below r²SCAN+rVV10's, and its conduction-band bottom 0.34 eV above r²SCAN+rVV10's, whose gap is 2.64 eV with the supercell's settings. Unless it is said below, a deep level stays put while those edges move, so its depth changes by that edge's shift.", "At a charge of −1, it has 1 C at 1.27 Å, where O had 1 C at 1.27 Å. At a charge of 0, with one unpaired electron and 76% of the atoms' spin on one N, it has 1 C at 1.30 Å, where O had 1 C at 1.27 Å.", "By these energies the crystal can't form from H₂ and O₂ at 1000 K and 1 bar (−0.71 eV for H and −1.10 eV for O), so, of the growths that its competing phases allow, the one that needs the least of those gases is taken, whether or not it is the best. These energies put the crystal 140 meV per atom above its competing phases of other formulas, so it is taken as level with them, which narrows the chemical potentials' range or fixes them.", "At a charge of −1 the defect can capture a hole from the valence-band top, which frees 2.68 eV. The atoms then move, by 1.2 amu^½ Å in mass-weighted distance, and give 0.61 eV to phonons, so the emission peaks at 2.07 eV. Of that relaxation, 0.18 eV is the correction for the cell's size, mostly for the ions' polarisation beyond it. The motion and its forces are only those within the cell. By the forces that set off that motion, the phonons' mean energy is 103 meV, and so the Huang–Rhys factor is 5.9. That makes the band 0.59 eV wide at half its height in the cold, and 0.60 eV at 300 K. The two states' parabolas cross 1.8 eV up, which is the classical barrier to capture without light. Any error in HSE06's gap passes into these energies. Stiff modes rule the phonons' mean energy, so the Huang–Rhys factor is a lower bound. In our tests in GaN, this method's emission peaks were 0.15 to 0.9 eV too low.", "No growth is in equilibrium with so unstable a crystal. Its own atoms' chemical potentials are on average 0.14 eV higher than those that are used, and one element's may be many times that, which would shift the formation energies, but not the levels.", "Only the nearest neighbours are listed, so longer bonds may be left out. HSE06 often makes so wide a gap too narrow, by a few tenths of an eV or, in the widest, by over 2 eV, so levels may lie further from one edge or both than is given, and one just inside the true gap may be missed. The edges' error also passes into the formation energies of charged states, and of those with a shallow or localised carrier.", "The remaining notes are on the crystal's structure and ground state.", "Its volume ends 5% smaller than in the measured structure from which it began."]}, "run_times": {"this_property": ["Our DFT code, r²SCAN single point, 2 runs (48 atoms): 7 s (24 k-points) and 11 s (96 k-points) on 16 vCPUs (AMD EPYC).", "Our DFT code, r²SCAN single point with band energies, 3 runs (48 atoms, 24 k-points): from 14 s (bands at 48 k-points) to 15 s (bands at 74 k-points) on 16 vCPUs (AMD EPYC), summing to 43 s.", "Our DFT code, HSE06 single point with band energies (48 atoms, 30 k-points, bands at 3 k-points): 6.1 min on 16 vCPUs (Intel Xeon).", "Our DFT code, r²SCAN single point with band energies (48 atoms, 50 k-points, bands at 4 k-points): 14 s on 16 vCPUs (Intel Xeon).", "Our DFT code, r²SCAN DFPT Γ-point phonons, permittivity and Born charges with their ground state (48 atoms, 36 k-points, further k-points of its own for the field's response): 3.9 min on 16 vCPUs (Intel Xeon).", "pydefect, finite-size charge corrections, 10 runs: 3 to 4 s each on 4 vCPUs (AMD EPYC), summing to 32 s.", "Its runs, timed or not, include those on the perfect crystal, and any on an element, but not those behind its hull of competing phases."]}}